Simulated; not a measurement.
{"formula": "LaFe4Si", "space_group": "Cmmm", "property": "plasma frequency and Fermi velocity", "method": {"name": "r²SCAN", "program": "The DFT code and BoltzTraP2 26.3.1", "known_error": "In our tests on 28 metals, its plasma frequencies missed the measured ones by 13% in the median and were mostly too high, most of all in the magnets Fe and FeSn, at 1.7 and 2.6 times the measured."}, "notes": ["BoltzTraP2 interpolated the bands from 1260 irreducible k-points. The sums over the Fermi surface are at 300 K, without spin–orbit coupling. The plasma frequency is Drude's, unscreened. All electrons are taken to have one mean free path λ, which isn't calculated. Correlations that make electrons heavier are left out.", "These are the figures of the magnetic order that is given, and can change much with that order.", "The remaining notes are on the crystal's structure and ground state.", "r²SCAN puts the magnetic metals Cr, Fe and Co too low in energy beside many of their compounds, so one that has been made can seem unstable, most of all where that element is among its competing phases.", "r²SCAN can give a metal moments that are too large, or that the real one lacks, and can choose the wrong order."], "values": {"plasma_frequency_eV": 2.42, "rms_fermi_velocity_1e5_m_per_s": 2.51, "resistivity_times_mean_free_path_1e-16_ohm_m2": 22.5, "lowest_plasma_frequency_eV": 1.79, "highest_plasma_frequency_eV": 3.1, "resistivity_times_mean_free_path_along_best_axis_1e-16_ohm_m2": 14.2, "resistivity_times_mean_free_path_along_worst_axis_1e-16_ohm_m2": 38.1}, "structure": {"cell": {"a": 5.167, "b": 8.967, "c": 4.027}, "sites": [["La", "2a", 0, 0, 0], ["Fe", "4f", 0.25, 0.25, 0.5], ["Fe", "4i", 0, 0.3292, 0], ["Si", "2c", 0.5, 0, 0.5]], "relaxed_in": "r²SCAN", "starting_structure": "a guess, made by putting other elements into another crystal's structure, and relaxing or resizing it with learned potentials"}, "ground_state": {"method": "r²SCAN", "program": "dft", "energy_above_hull_meV_per_atom": 144, "magnetic_order": "antiferromagnetic"}, "notes_on_the_results": {"notes": ["The plasma frequency is 3.10 eV along a, 2.18 along c and 1.79 along b, with a root mean square of 2.42. On their own k-mesh, these sums have 0.55 states per eV and atom at the Fermi level.", "The resistivity times λ is 14.2 × 10⁻¹⁶ Ω m² along a, 27.3 along c and 38.1 along b, with a harmonic mean of 22.5."]}, "run_times": {"this_property": ["r²SCAN single point with band energies, 9 runs (12 atoms, 480 k-points, spin-polarised): from 13 s (bands at 80 k-points) to 49 s (bands at 320 k-points) on 16 vCPUs, summing to 5.3 min.", "BoltzTraP2, band interpolation and Boltzmann transport, 4 runs (12 atoms): from 4 s (14 bands, 80 irreducible k-points) to 13 s (16 bands, 1,260 irreducible k-points) on 4 vCPUs (AMD EPYC), summing to 25 s.", "Together these used 86 vCPU-minutes."]}}